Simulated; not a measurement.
{"material": "amorphous Ta₃₉Ti₂₉B₂₄Nb₈", "family": "amorphous metals", "design": {"base": "Ta", "second": "Ti", "second_percent": 29, "third": "Nb", "third_percent": 8, "fourth": "B", "fourth_percent": 24}, "nominal_atomic_percent": {"B": 24.0, "Nb": 8.0, "Ta": 39.0, "Ti": 29.0}, "method": "One cell of this glass, which learned potentials quenched from the melt and DFT then relaxed. One cell's values scatter about the glass's. So fast a quench leaves more disorder than a real glass has, and the composition may really crystallise or unmix. VASP then calculated the cells in r²SCAN at one k-point, without spin. A cell counts as relaxed if no force is over 0.15 eV/Å. For the moduli, our DFT code relaxed the atoms of this cell further, to a tolerance of 0.01 eV/Å, in r²SCAN at one k-point, at VASP's volume and with spin treated as in VASP. No atom moved by more than 0.02 Å. Our DFT code then relaxed the atoms again under each of six strains, at ±1%. A cell gives no moduli if an atom then moves by over 0.15 Å. One k-point is coarse for a metal, so a finer mesh could move the moduli either way. The moduli are Voigt's averages, an upper bound. Neighbours are counted within the mean of their solid-angle shells (but within 0.4 Å of the sum of their covalent radii for a pair of B or P with B, Si, P or Ge), and their means are over the atoms. The mean bond length is over all those pairs. The check against measurements used each kind of bond's median instead, and not this mean. The formation energy is from the elements' crystals and molecules, whose runs had their own cutoff and k-meshes, with no correction.", "check_against_measurements": {"summary": "Against measurements on amorphous metals, this method's mean error, and its root-mean-square error in a change, were: density 3% high and 9% (31 cases); Young's modulus 9% low and 17% (58 cases, and 2 with no value). Over amorphous materials of all sorts, they were 1% high and 2% for 50 bond lengths, and 1% high and 13% for 53 coordination numbers. No formation energy or thermal conductivity was compared. Magnetisations were compared almost only for alloys rich in Fe, Co and Ni. The spins start parallel, so a dilute alloy can keep a moment here and really be no ferromagnet, as Co₄₅Y₅₅ did, with 0.12 T. Moduli for which DFT relaxed the atoms under strain, as here, weren't compared with measurements. In those that were, a learned potential proposed how the atoms shift, which relaxes them less fully, and so gives stiffer values. So this record's method is probably further below measured moduli, on average, than that comparison shows.", "properties": {"density": {"bar": "missed, with an error in a change of 9%, against a bar of 5.5% and 80% for predicting no change", "least_change_taken_as_resolved": "10%"}, "Young's modulus": {"bar": "unchecked", "least_change_taken_as_resolved": "22%"}}}, "atoms_in_the_cell": {"B": 24, "Nb": 8, "Ta": 38, "Ti": 29}, "density_g_per_cm3": 10.392, "youngs_modulus_gpa": 142.684, "mean_coordination": 11.919, "mean_bond_length_angstrom": 2.803, "formation_energy_ev_per_atom": -0.155, "bulk_modulus_gpa": 170.635, "shear_modulus_gpa": 52.433, "failures": [], "structure_from_the_learned_potential": {"cubic_cell_side_angstrom": 11.464, "positions_angstrom": {"B": [[7.99, 11.074, 8.034], [10.452, 9.815, 4.532], [6.063, 3.091, 2.936], [3.07, 3.907, 4.256], [7.692, 2.534, 10.083], [10.257, 2.082, 7.1], [7.615, 5.51, 4.129], [7.305, 7.932, 7.86], [5.719, 2.595, 6.727], [5.758, 9.978, 10.683], [8.105, 1.114, 4.542], [11.086, 0.841, 7.927], [1.364, 10.255, 1.894], [5.522, 4.324, 1.814], [10.086, 6.627, 5.865], [1.54, 10.084, 8.322], [8.231, 1.414, 11.379], [2.949, 10.075, 1.178], [6.508, 8.531, 11.452], [2.889, 0.76, 5.622], [2.232, 2.945, 8.877], [0.132, 6.429, 6.681], [11.375, 1.916, 11.202], [4.457, 0.131, 5.48]], "Nb": [[7.821, 6.015, 6.313], [8.04, 2.37, 7.571], [2.087, 7.965, 1.852], [6.281, 2.341, 0.656], [10.142, 4.437, 6.87], [8.034, 9.335, 9.752], [9.215, 7.465, 3.918], [3.692, 4.946, 9.501]], "Ta": [[1.275, 5.026, 8.217], [10.554, 8.218, 10.896], [8.378, 10.462, 3.56], [10.605, 10.059, 8.585], [3.796, 2.192, 10.563], [6.019, 0.711, 3.19], [8.287, 4.651, 9.052], [6.381, 0.525, 9.639], [3.736, 2.697, 2.138], [4.098, 8.284, 11.242], [8.355, 8.451, 1.408], [0.906, 4.513, 5.188], [7.331, 3.272, 4.887], [8.345, 6.469, 11.097], [3.624, 10.582, 9.555], [8.546, 1.892, 2.421], [5.368, 7.513, 6.419], [7.354, 10.991, 0.764], [2.483, 6.746, 6.101], [9.819, 4.732, 3.923], [11.332, 0.115, 3.237], [0.871, 11.219, 6.156], [3.219, 11.164, 3.401], [3.676, 5.276, 0.822], [9.568, 7.237, 8.249], [3.863, 1.177, 7.679], [6.684, 0.469, 6.242], [1.578, 6.656, 10.998], [10.975, 2.968, 9.098], [11.309, 2.789, 2.079], [9.589, 0.025, 6.219], [3.519, 7.644, 8.607], [3.223, 9.723, 6.513], [1.265, 0.837, 9.518], [1.426, 3.694, 11.189], [1.723, 2.061, 4.094], [9.414, 3.414, 0.03], [5.638, 9.801, 4.842]], "Ti": [[0.322, 6.926, 4.161], [10.301, 11.452, 0.581], [4.571, 0.102, 0.666], [6.153, 6.922, 9.404], [10.692, 6.064, 1.439], [1.826, 5.034, 2.667], [7.722, 4.758, 2.09], [3.387, 3.864, 6.72], [1.751, 0.865, 0.926], [8.21, 9.161, 6.356], [5.905, 6.778, 1.468], [5.72, 3.092, 8.934], [3.967, 7.784, 3.827], [0.895, 7.819, 8.571], [1.444, 9.282, 4.189], [5.143, 5.067, 4.005], [5.762, 4.849, 7.222], [4.571, 2.318, 4.842], [10.251, 2.257, 4.825], [1.109, 2.357, 6.909], [11.308, 8.67, 6.293], [1.37, 9.691, 10.844], [9.383, 0.834, 9.554], [6.719, 7.602, 3.934], [6.244, 4.716, 11.025], [10.908, 9.033, 2.229], [10.773, 5.532, 10.101], [5.369, 9.438, 2.04], [5.812, 9.727, 8.031]]}}, "structure_relaxed_by_dft": {"cubic_cell_side_angstrom": 11.398, "positions_angstrom": {"B": [[7.888, 10.953, 7.995], [10.461, 9.813, 4.511], [5.982, 3.1, 2.95], [3.02, 3.956, 4.263], [7.677, 2.526, 10.008], [10.132, 2.05, 7.077], [7.547, 5.444, 4.142], [7.269, 7.695, 7.93], [5.711, 2.596, 6.668], [5.754, 9.937, 10.655], [8.046, 1.065, 4.493], [11.015, 0.824, 7.854], [1.367, 10.208, 1.859], [5.473, 4.318, 1.817], [10.102, 6.518, 5.763], [1.602, 9.911, 8.247], [8.18, 1.378, 11.306], [2.945, 10.041, 1.143], [6.457, 8.499, 0.03], [2.896, 0.751, 5.559], [2.232, 2.948, 8.778], [0.158, 6.384, 6.646], [11.344, 1.902, 11.147], [4.479, 0.156, 5.337]], "Nb": [[7.794, 5.996, 6.26], [7.948, 2.344, 7.559], [2.147, 7.921, 1.861], [6.243, 2.3, 0.694], [10.072, 4.391, 6.863], [7.978, 9.238, 9.69], [9.178, 7.45, 3.907], [3.61, 5.121, 9.292]], "Ta": [[1.181, 4.972, 8.161], [10.432, 8.241, 10.841], [8.348, 10.356, 3.565], [10.599, 9.971, 8.501], [3.797, 2.21, 10.473], [5.993, 0.705, 3.162], [8.222, 4.647, 9.007], [6.33, 0.541, 9.645], [3.706, 2.722, 2.101], [4.044, 8.301, 11.115], [8.289, 8.275, 1.451], [0.833, 4.499, 5.157], [7.301, 3.198, 4.86], [8.265, 6.432, 11.025], [3.632, 10.642, 9.548], [8.528, 1.855, 2.364], [5.322, 7.419, 6.416], [7.381, 10.856, 0.783], [2.521, 6.616, 6.102], [9.75, 4.722, 3.878], [11.247, 0.153, 3.124], [0.864, 11.189, 6.068], [3.256, 11.105, 3.341], [3.64, 5.238, 0.693], [9.605, 7.136, 8.178], [3.873, 1.223, 7.585], [6.62, 0.429, 6.196], [1.549, 6.642, 11.031], [10.876, 2.92, 9.058], [11.266, 2.82, 2.059], [9.49, 11.395, 6.175], [3.378, 7.879, 8.528], [3.277, 9.818, 6.436], [1.267, 0.82, 9.411], [1.458, 3.66, 11.08], [1.705, 2.046, 4.052], [9.351, 3.359, 0.048], [5.653, 9.703, 4.803]], "Ti": [[0.403, 6.965, 4.101], [10.244, 11.305, 0.515], [4.595, 0.121, 0.69], [5.959, 6.87, 9.545], [10.639, 6.037, 1.506], [1.855, 5.089, 2.649], [7.665, 4.768, 2.105], [3.33, 3.869, 6.645], [1.763, 0.86, 0.882], [8.162, 9.034, 6.445], [5.785, 6.698, 1.441], [5.641, 3.169, 8.889], [3.914, 7.718, 3.838], [0.815, 7.704, 8.648], [1.436, 9.322, 4.101], [5.087, 5.058, 4.005], [5.767, 4.819, 7.24], [4.519, 2.345, 4.79], [10.164, 2.247, 4.789], [1.05, 2.361, 6.829], [11.386, 8.62, 6.259], [1.373, 9.644, 10.742], [9.312, 0.75, 9.466], [6.635, 7.475, 3.875], [6.295, 4.606, 11.021], [10.849, 8.997, 2.184], [10.712, 5.464, 10.179], [5.292, 9.368, 2.018], [5.758, 9.594, 8.101]]}}, "run_times": ["melt and quench on the learned potential PET-MAD-S 1.6, 6 runs (99 to 101 atoms): 6,652 to 7,717 s each on 4 vCPUs (AMD EPYC).", "tight r²SCAN relaxation in our DFT code, 6 runs (99 to 101 atoms): 30 to 141 s each on 16 vCPUs (AMD EPYC, Intel Xeon).", "r²SCAN relaxations in our DFT code at a strain of each sign, 26 runs (99 to 101 atoms): 68 to 256 s each on 16 vCPUs (AMD EPYC, Intel Xeon)."]}